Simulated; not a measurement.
{"formula": "CrTiO4", "space_group": "P2/c", "property": "magnetic ordering temperature, exchange couplings and magnons", "method": {"name": "r²SCAN+U (U = 1 eV on Cr and 1.4 eV on Ti) fit to collinear orders' energies, with a classical Monte Carlo", "program": "The DFT code and UppASD 6.0.2", "known_error": "On oxides and fluorides with a U it was mostly too low, and came within a quarter of the measured ordering temperature for 7 of 9 in our first test but only 1 of 11 in a second, where it gave 0.1 to 2 times the measured one, and it was far too high for a ferromagnetic iodide."}, "notes": ["The couplings are from the energies of collinear orders, with the relaxed crystal held. 21 runs were made, in cells of up to 24 atoms. The k-meshes have 80 to 160 points.", "The Curie–Weiss temperature is much rougher than an ordering temperature, and can have the wrong sign where couplings compete.", "A coupling's neighbours are the number of such pairs that an atom of its first site has, on average.", "With the same couplings, quantum spins S would have mean-field and Curie–Weiss temperatures (S + 1)/S times as large as these classical ones.", "With a U the couplings and magnons may still be too strong. Classical spins order too low, which can hide that in the temperature.", "The remaining notes are on the crystal's structure and ground state.", "r²SCAN+U can choose the wrong magnetic order, or give one to a crystal that really has none."], "structure": {"cell": {"a": 4.447, "b": 5.384, "c": 4.93, "beta": 91.93}, "sites": [["Cr", "2e", 0, 0.1534, 0.25], ["Ti", "2f", 0.5, 0.6695, 0.25], ["O", "4g", 0.2252, 0.1177, 0.9196], ["O", "4g", 0.2679, 0.3764, 0.4094]], "relaxed_in": "r²SCAN+U (U = 1 eV on Cr and 1.4 eV on Ti)", "starting_structure": "a calculated one from the Alexandria database"}, "values": {"curie_temperature_K": 114, "mean_field_temperature_K": 149, "curie_weiss_temperature_K": 149, "model_keeps_the_order": true, "magnon_bandwidth_meV": 62, "spin_wave_stiffness_meV_Å2": 115, "exchange_stiffness_pJ_per_m": 1.6, "mean_spins_with_what_they_induce_μB": {"Cr": 2.0}, "chief_couplings": [{"pair": "Cr–Cr", "distance_Å": 2.97, "neighbours": 2, "J_meV": 6.86}, {"pair": "Cr–Cr", "distance_Å": 4.45, "neighbours": 2, "J_meV": 5.49}, {"pair": "Cr–Cr", "distance_Å": 4.47, "neighbours": 2, "J_meV": 1.56}, {"pair": "Cr–Cr", "distance_Å": 4.93, "neighbours": 2, "J_meV": 0.41}, {"pair": "Cr–Cr", "distance_Å": 5.28, "neighbours": 2, "J_meV": 1.64}, {"pair": "Cr–Cr", "distance_Å": 5.38, "neighbours": 2, "J_meV": 1.48}, {"pair": "Cr–Cr", "distance_Å": 6.25, "neighbours": 2, "J_meV": 0.63}, {"pair": "Cr–Cr", "distance_Å": 6.53, "neighbours": 2, "J_meV": 0.93}, {"pair": "Cr–Cr", "distance_Å": 6.98, "neighbours": 4, "J_meV": 0.13}]}, "ground_state": {"method": "r²SCAN+U", "program": "dft", "energy_above_hull_meV_per_atom": 67, "magnetic_order": "ferromagnetic"}, "notes_on_the_results": {"notes": ["They are fitted to E = −Σ J e·e over pairs of unit vectors, so a positive J favours parallel spins. There are 10 couplings, out to 7.3 Å, which take in those of longer bonds. Of the couplings, 1 is too small to tell from none, and taken as none. The fit has no separate term for 3 bonds within that reach, the shortest at 5.41 Å, so their couplings are either missing or taken in by others. The fit misses the energies by 0.23 meV per spin, where those energies span 31 meV per spin.", "All of one atom's couplings add up to: Cr +38.5 meV.", "In the model this order is stable against every small turn, so no spiral, canting or other order lies lower.", "The magnons are from linear spin-wave theory without anisotropy. Their stiffness is the geometric mean of three principal values that run from 79 to 190 meV Å².", "The remaining notes are on the crystal's structure and ground state.", "Another structure of this formula, one from Alexandria in space group P2_1/c, lies 17 meV per atom below the crystal.", "In our tests on oxides of tetravalent or pentavalent Cr, so narrow a gap in r²SCAN with a U was typically a quarter of HSE06's. So it may be several times too narrow, though the only one that we could set against measurement was too wide."]}, "run_times": {"this_property": ["r²SCAN+U single point, 2 runs (12 atoms, 160 k-points, spin-polarised): 17 to 26 s each on 4 vCPUs (Intel Xeon).", "r²SCAN+U single point, 19 runs (24 atoms, spin-polarised): from 9 s (80 k-points) to 32 s (90 k-points) on 16 vCPUs, summing to 5.3 min.", "UppASD, classical Heisenberg Monte Carlo temperature scan with the model's ground state and spin waves (2 spins and 20 couplings per cell, supercells of some thousands of spins): 17 s on 16 vCPUs (AMD EPYC).", "Together these used 92 vCPU-minutes."]}}